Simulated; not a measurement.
{"formula": "CaVP2O7", "space_group": "P-1", "property": "band gap and magnetic moments under pressure", "method": {"name": "r²SCAN+U (U = 1 eV on V), from cells of slightly less and more volume with the shape and atoms relaxed, at 0 K", "program": "dft", "known_error": "In our tests of r²SCAN on nine mostly stiff crystals without moments, the gap's dE/d ln V was on average 1.0 eV from the measured one and its dE/dP 7 meV per GPa, though a soft crystal's error per GPa can be many times that, and those tests say nothing of a magnet's slopes."}, "notes": ["The remaining notes are on the crystal's structure and ground state.", "In our tests on oxides, the gap in r²SCAN with a U missed measured ones by 0.5 eV on average, and was about as often too wide as too narrow.", "r²SCAN+U can choose the wrong magnetic order, or give one to a crystal that really has none."], "caution": "Some of these results are doubtful; see the notes after them.", "structure": {"cell": {"a": 6.493, "b": 6.59, "c": 6.606, "alpha": 66.01, "beta": 87.29, "gamma": 82.97}, "sites": [["Ca", "2i", 0.1284, 0.2363, 0.3105], ["V", "2i", 0.3508, 0.3988, 0.7225], ["P", "2i", 0.1428, 0.7353, 0.2415], ["P", "2i", 0.3725, 0.8631, 0.8215], ["O", "2i", 0.0248, 0.3839, 0.8052], ["O", "2i", 0.0648, 0.8817, 0.3596], ["O", "2i", 0.2317, 0.8999, 0.0155], ["O", "2i", 0.2636, 0.708, 0.757], ["O", "2i", 0.322, 0.5543, 0.3612], ["O", "2i", 0.3733, 0.1003, 0.6468], ["O", "2i", 0.414, 0.2423, 0.0762]], "relaxed_in": "r²SCAN+U (U = 1 eV on V)", "starting_structure": "a calculated one from the Materials Project"}, "values": {"gap_slope_with_pressure_meV_per_GPa": null, "gap_slope_with_log_volume_eV": null, "least_direct_gap_slope_with_log_volume_eV": null, "log_moment_slope_with_log_volume": 0.05, "hydrostatic_bulk_modulus_GPa": 76.3}, "ground_state": {"method": "r²SCAN+U", "program": "dft", "energy_above_hull_meV_per_atom": 0, "band_gap_eV": 3.31, "magnetic_order": "antiferromagnetic"}, "notes_on_the_results": {"notes": ["With 2% less and more volume (steps of 0.02 in ln V), and the shape and atoms relaxed, in the same magnetic order, the pressure changes by +1.61 and −1.44 GPa, which is a bulk modulus of 76.3 GPa. Each 1% of volume changes a by 0.23%, b by 0.22% and c by 0.60%, and the angles too.", "The r²SCAN+U gap changes by +10 meV when squeezed and by −20 meV when stretched. Those make no single slope. The squeezed side alone gives a dE/d ln V of −0.52 eV and the stretched side −1.02, and neither counts as a result.", "The least direct gap changes by +12 meV when squeezed and by −23 meV when stretched. Those make no single slope. The squeezed side alone gives a dE/d ln V of −0.58 eV and the stretched side −1.13, and neither counts as a result.", "The integral of the spin density's size, which is 0.28 μB per atom, changes by −0.10% when squeezed and by +0.09% when stretched, so d ln m/d ln V is 0.05."]}, "run_times": {"this_property": ["r²SCAN+U relaxation in a fixed cell, 11 runs (44 atoms, 90 k-points, spin-polarised): from 37 s (2 steps) to 4.7 min (7 steps) on 16 vCPUs, summing to 31 min.", "r²SCAN+U single point with band energies, 3 runs (44 atoms, 90 k-points, bands at 61 k-points, spin-polarised): 43 s to 1.9 min each on 16 vCPUs, summing to 3.3 min.", "Together these used 9.2 vCPU-hours."]}}